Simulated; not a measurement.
{"formula": "Ti3Te", "space_group": "Pm-3m", "property": "optical response and colour of a metal", "method": {"name": "r²SCAN", "program": "dft", "known_error": "In our tests on 21 metals, its reflectance near 633 nm missed the measured one by 4 percentage points in the median, but by 19 to 28 in copper, TiN and AuAl₂, and in an earlier test by 38 in VN."}, "notes": ["The spectrum is that of independent particles, without local fields or spin–orbit coupling. The free electrons' damping isn't calculated, but taken as 0.1 eV. The transitions between bands are smeared by 0.1 eV, and their lifetimes, which would smooth peaks and dips, are left out.", "A reflectance is a flat surface's at normal incidence, and the colour is that of its mirror reflection in daylight. They and ε are means over polarisations. The film is free-standing and has that mean ε, and the sunlight is AM1.5G. The sphere is far smaller than the wavelength, and a value for a range is a mean over photon energy.", "These are the figures of the magnetic order that is given, and can change much with that order. The plasma energy and colour can be far off if the moments are false. Its magnetic order, with its orbitals, has less symmetry than the structure, and so adds to any difference between polarisations. Domains, or warmth, would average that part out.", "The lowest plasmon is taken as the first energy at which ε₁ rises through zero with an ε₂ under 2, or under 5 if that zero is sharp. The strongest peak of energy loss can lie far higher. Over 8 eV ε₁ often grazes zero, so the plasmon can be many eV wide, and another zero could have counted. Its energy hasn't been tested against measurement."], "caution": "The crystal's structure or ground state is in some doubt; see the notes after the results.", "values": {"unscreened_plasma_energy_of_free_electrons_eV": 2.99, "lowest_plasmon_eV": 17.75, "interband_onset_eV": null, "reflectance_percent": {"450 nm": 50, "550 nm": 57, "633 nm": 57, "650 nm": 58}, "permittivity_at_633_nm": {"ε1": -1.7, "ε2": 23}, "interband_ε2": {"0.5 eV": 67, "0.75 eV": 47, "1 eV": 33, "1.25 eV": 30, "1.5 eV": 28, "2 eV": 22, "3 eV": 10, "5 eV": 7.8}, "plasmonic_quality_−ε1/ε2_at_633_nm": 0.07, "colour_CIELAB": {"L*": 80, "a*": -3, "b*": 7, "C*": 8}, "sunlight_absorbed_by_an_opaque_piece_percent": 42, "daylight_through_a_10_nm_film_percent": 22, "width_of_hyperbolic_range_eV": null, "absorption_of_a_small_sphere_in_water_um2_per_um3": {"400 to 700 nm": 17, "700 to 1350 nm": 4.7}, "mean_interband_ε2_from_800_to_2500_nm": 38}, "structure": {"cell": {"a": 4.138}, "sites": [["Ti", "3c", 0, 0.5, 0.5], ["Te", "1a", 0, 0, 0]], "relaxed_in": "r²SCAN", "starting_structure": "a calculated one from the Open Quantum Materials Database"}, "ground_state": {"method": "r²SCAN", "program": "dft", "energy_above_hull_meV_per_atom": 114, "magnetic_order": "antiferromagnetic"}, "notes_on_the_results": {"notes": ["The mean ε₁ first rises through zero at 0.96 eV, but with an ε₂ of 33 that is too damped to count as a plasmon. The lowest zero that is sharp, or has little loss, is the plasmon at 17.75 eV.", "Up to 8 eV, the mean ε₂ of the transitions between bands has a local peak of 15 at 3.8 eV. It is already over 1 at 0.3 eV, the lowest energy that is looked at, so no onset is given. A clear window, in which it stays under 1 just above the plasmon, is looked for only where the plasmon lies under 5 eV.", "At 633 nm, depending on the polarisation, the reflectance runs from 57 to 59%, a contrast of 2 points.", "Between 0.5 and 5 eV, a small sphere of it in water absorbs with its most prominent peak at 3.00 eV, where its cross-section for each volume is 28 μm² per μm³ and ε is −0.01 + 10i for the polarisation that absorbs most. By 5 eV that cross-section has risen further, to 66. The sphere's plasmon needs ε₁ near −3.5 and a small ε₂.", "From 0.87 eV to 1.35 eV, ε₁ is negative for one polarisation and positive for another, and that is the widest of several such stretches. But to count as hyperbolic it has to be larger in size than ε₂ in both, and no such range is 0.05 eV wide. Within that stretch it comes nearest at 0.92 eV, where ε is −5.8 + 37i at 43° from c and 4.7 + 27i at 55° from a.", "The order of its spins splits polarisations that the structure makes alike, so its contrast between polarisations and any hyperbolic range may owe something to that order, and aren't given as values.", "The remaining notes are on the crystal's structure and ground state.", "Another structure of this formula, one built by analogy with a form of Zr₃Te, in space group I-4, lies 89 meV per atom below the crystal.", "DFT often gives a metal weak moments that the real one lacks, so this one's may not be real."]}, "run_times": {"this_property": ["r²SCAN single point with independent-particle optics (8 atoms, 12×12×12 k-mesh, 126 bands, k·p interpolation between the k-points, spin-polarised): 2.4 min on 16 vCPUs (Intel Xeon)."]}}